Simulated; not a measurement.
{"formula": "C24H22Mn3N28", "space_group": "C2", "property": "relaxed structure and formation energy", "method": {"name": "r²SCAN+rVV10", "program": "dft", "known_error": "On molecular and organic crystals with hydrogen in our tests, none with a Hubbard U, it put 14 formation energies 0.1 eV per atom below their measured enthalpies, and made volumes 5% too small, on average. Its competing phases and elements may have used any of our builds. Put on one zero, their energies agreed within 0.13 meV per atom in nine of ten, but about one magnetic run in fifty ended in another state."}, "notes": ["DFT took every step of the relaxation. No distortion of lower symmetry was looked for, except any that an order of spins or orbitals brings, so the crystal may be unstable against one.", "The hull is built from a list of measured and predicted phases of these elements, in the same method. Most of those were relaxed by a learned potential and then loosely by DFT, which in a few left the potential's cell as it was.", "In our tests the cohesive energies of 22 transition metals missed by 0.4 eV per atom on average, and a compound carries its elements' errors in proportion.", "The formation energy leaves out zero-point energy, which matters with so much hydrogen, and in our tests those of compounds rich in N–H bonds lay 0.06 to 0.19 eV per atom below their measured enthalpies.", "An organic compound can lie far above the hull and still keep, since its bonds change only over high barriers.", "The groups are judged by their atoms' distances, and leave out bonds to metals.", "A label such as Mn1 counts that element's sites, in the structure's order.", "Our list of phases has no other structure of this formula, so none was compared.", "r²SCAN makes azides too stable beside N₂. In our tests without dispersion, 11 metal azides all came out below their measured formation enthalpies (Gray and Waddington, 1956, Proc. R. Soc. Lond. A 235, 106), by 0.5 to 1.1 eV for each N₃ group. So an azide can seem stable though the real one would release energy by giving off N₂.", "Without a U, the gap in r²SCAN+rVV10 of a compound with moments on an open d shell can be several times too narrow.", "r²SCAN+rVV10 can choose the wrong magnetic order, or give one to a crystal that really has none."], "caution": "Some of these results are doubtful; see the notes after them.", "values": {"formation_energy_eV_per_atom": 0.079, "energy_above_hull_meV_per_atom": 297, "cohesive_energy_eV_per_atom": 4.87, "band_gap_eV": 0.73, "gap_is_direct": false, "least_direct_gap_eV": 0.75, "density_g_per_cm3": 1.68, "volume_Å3_per_atom": 11.13, "magnetic_order": "ferrimagnetic", "kind_of_order_is_decided_in_this_method": false, "net_moment_μB_per_formula_unit": 5.0, "covalent_groups_of_non_metals_per_formula_unit": {"C12H11N5": 2, "N3": 6}, "dimensions_of_bonding": 1, "is_polar": true, "nearest_neighbours_Å": {"N–H": 1.01, "C–H": 1.08, "N–N": 1.15, "C–N": 1.29, "Mn–N": 2.11}, "neighbours": {"Mn1": "6 N (2 at 2.11, 2 at 2.22 and 2 at 2.35 Å) [MnN₆ octahedron, uneven bonds, angles 73 to 101°]", "Mn2": "6 N at 2.16 to 2.27 Å [MnN₆ octahedron, angles 72 to 101°]", "C1, C3 and C10": "1 H at 1.08 to 1.09 Å, 1 N at 1.29 to 1.33 Å and 1 C at 1.39 to 1.45 Å (N–C–C 120 to 123°)", "C2, C4, C6, C8, C11 and C12": "1 H at 1.08 Å and 2 C at 1.39 Å (C–C–C 119°)", "C5 and C7": "1 N at 1.34 to 1.35 Å and 2 C at 1.39 to 1.48 Å", "C9": "2 N at 1.32 Å (124° apart) and 1 C at 1.48 Å", "N1": "1 N at 1.20 Å and 2 Mn at 2.16 and 2.22 Å", "N2 and N11": "2 C at 1.33 to 1.35 Å (118 to 119° apart) and 1 Mn at 2.22 to 2.27 Å", "N3, N6 and N13": "2 N at 1.15 to 1.20 Å (177 to 179° apart)", "N4, N10 and N14": "1 N at 1.16 to 1.20 Å and 1 Mn at 2.11 to 2.16 Å (N–N–Mn 126 to 151°)", "N5 and N8": "1 C at 1.29 to 1.32 Å, 1 N at 1.37 Å (C–N–N 115 to 116°) and 1 Mn at 2.25 to 2.35 Å", "N7 and N9": "1 N at 1.15 to 1.16 Å", "N12": "2 H at 1.01 and 1.02 Å (116° apart) and 1 C at 1.32 Å", "H1, H2, H3, H4, H5, H6, H9, H10 and H11": "1 C at 1.08 to 1.09 Å", "H7": "1 N at 1.01 Å, facing 1 N at 2.12 Å (N–H···N 154°)", "H8": "1 N at 1.02 Å, facing 1 N at 1.88 Å (N–H···N 165°)"}, "shortest_distances_of_other_pairs_Å": {"Mn–Mn": 3.4}, "lowest_mixture_of_other_formulas": [{"formula": "C3H6N6", "space_group": "P2_1/c", "share_of_atoms": 0.714, "formation_energy_eV_per_atom": -0.23}, {"formula": "C", "share_of_atoms": 0.169}, {"formula": "MnN", "space_group": "Fm-3m", "share_of_atoms": 0.078, "formation_energy_eV_per_atom": -0.664, "structure_is_from": "the Materials Project"}, {"formula": "N2", "space_group": "P4_2/mnm", "share_of_atoms": 0.039, "formation_energy_eV_per_atom": -0.047, "structure_is_from": "the Materials Project"}], "energy_above_that_mixture_meV_per_atom": 297}, "structure": {"cell": {"a": 16.784, "b": 10.728, "c": 12.361, "beta": 129.66}, "sites": [["Mn", "2a", 0, -0.0005, 0], ["Mn", "4c", 0.114, 0.5325, 0.0301], ["C", "4c", 0.0542, 0.0518, 0.2934], ["C", "4c", 0.0989, 0.0327, 0.4331], ["C", "4c", 0.1213, 0.4892, 0.7798], ["C", "4c", 0.1207, 0.5186, 0.6699], ["C", "4c", 0.1349, 0.8783, 0.2927], ["C", "4c", 0.1262, 0.6429, 0.6445], ["C", "4c", 0.1337, 0.696, 0.8389], ["C", "4c", 0.132, 0.7335, 0.7296], ["C", "4c", 0.1389, 0.7862, 0.9335], ["C", "4c", 0.1518, 0.7984, 0.2148], ["C", "4c", 0.1644, 0.9312, 0.5036], ["C", "4c", 0.1825, 0.8526, 0.4325], ["N", "4c", 0.0561, 0.5277, 0.1436], ["N", "4c", 0.0709, 0.9767, 0.2238], ["N", "4c", 0.0923, 0.5386, 0.2639], ["N", "4c", 0.1135, 0.1253, 0.0414], ["N", "4c", 0.114, 0.8288, 0.0891], ["N", "4c", 0.1186, 0.232, 0.0236], ["N", "4c", 0.1251, 0.5503, 0.3785], ["N", "4c", 0.1219, 0.7408, 0.0164], ["N", "4c", 0.114, 0.211, 0.697], ["N", "4c", 0.1269, 0.3363, 0.0062], ["N", "4c", 0.1288, 0.5754, 0.8637], ["N", "4c", 0.16, 0.9047, 0.9314], ["N", "4c", 0.1676, 0.1247, 0.7451], ["N", "4c", 0.2226, 0.0348, 0.7926], ["H", "4c", 0.0019, 0.1294, 0.2349], ["H", "4c", 0.0815, 0.097, 0.4831], ["H", "4c", 0.1164, 0.3933, 0.8024], ["H", "4c", 0.115, 0.4448, 0.6056], ["H", "4c", 0.1247, 0.6682, 0.5584], ["H", "4c", 0.1354, 0.8314, 0.7116], ["H", "4c", 0.1637, 0.9673, 0.9959], ["H", "4c", 0.1815, 0.936, 0.8751], ["H", "4c", 0.196, 0.7131, 0.264], ["H", "4c", 0.2017, 0.9159, 0.6133], ["H", "4c", 0.2329, 0.7722, 0.483]], "relaxed_in": "r²SCAN+rVV10", "before_relaxation": {"source": "a measured one from the Crystallography Open Database", "space_group": "C2", "cell": {"a": 17.124, "b": 10.844, "c": 12.353, "beta": 127.08}, "sites": [["Mn", "2a", 0, 0, 0], ["Mn", "4c", 0.1113, 0.5314, 0.0271], ["C", "4c", 0.0541, 0.0565, 0.2914], ["C", "4c", 0.1018, 0.0385, 0.4314], ["C", "4c", 0.1257, 0.4916, 0.7812], ["C", "4c", 0.127, 0.5207, 0.6739], ["C", "4c", 0.1322, 0.8865, 0.2879], ["C", "4c", 0.1331, 0.6429, 0.6502], ["C", "4c", 0.1356, 0.6948, 0.8384], ["C", "4c", 0.1378, 0.7321, 0.7345], ["C", "4c", 0.1377, 0.7858, 0.932], ["C", "4c", 0.1456, 0.8049, 0.207], ["C", "4c", 0.1656, 0.9434, 0.4965], ["C", "4c", 0.1803, 0.8651, 0.423], ["N", "4c", 0.0512, 0.527, 0.1407], ["N", "4c", 0.0692, 0.9804, 0.2209], ["N", "4c", 0.085, 0.5306, 0.2563], ["N", "4c", 0.1086, 0.1254, 0.0321], ["N", "4c", 0.109, 0.8327, 0.0845], ["N", "4c", 0.116, 0.2304, 0.0214], ["N", "4c", 0.1163, 0.5448, 0.3701], ["N", "4c", 0.1169, 0.7419, 0.0098], ["N", "4c", 0.1262, 0.2043, 0.7094], ["N", "4c", 0.1262, 0.3336, 0.0093], ["N", "4c", 0.1308, 0.5754, 0.8647], ["N", "4c", 0.159, 0.9013, 0.9284], ["N", "4c", 0.1798, 0.1216, 0.7573], ["N", "4c", 0.2331, 0.036, 0.8014], ["H", "4c", 0.0113, 0.1226, 0.2476], ["H", "4c", 0.0897, 0.0915, 0.4788], ["H", "4c", 0.1211, 0.4089, 0.7966], ["H", "4c", 0.1238, 0.4593, 0.6188], ["H", "4c", 0.134, 0.6655, 0.5783], ["H", "4c", 0.1424, 0.8153, 0.7207], ["H", "4c", 0.16, 0.9549, 0.9804], ["H", "4c", 0.1721, 0.9233, 0.874], ["H", "4c", 0.1809, 0.7322, 0.2446], ["H", "4c", 0.1987, 0.9316, 0.5892], ["H", "4c", 0.2226, 0.7982, 0.4648]]}}, "measured": ["Measured at an unlisted temperature: a = 17.124 Å, b = 10.844 Å, c = 12.353 Å and β = 127.08° (Journal of the American Chemical Society, 2004; COD 4112168). The relaxed volume is 6.4% smaller. In the measured cell, the relaxed fractional coordinates put every atom but H within 0.19 Å of its measured place, and every H within 0.33 Å. A measured place of H is often rough, above all where it was found with X-rays, which hardly see H and put it too near the atom that it is bonded to. One N atom's nearest N in the measured crystal lies at 1.17 Å, and in the relaxed one those two lie 1.20 Å apart. Either the calculation or the measurement may be at fault, since published coordinates are often much less sure than the cell."], "notes_on_the_results": {"notes": ["Its volume ends 6% smaller than in the measured structure from which it began. The calculation leaves out thermal and zero-point expansion.", "Through its 6 N, Mn1 shares no corner. Through its 6 N, Mn2 shares an edge with 1 Mn. That count leaves out C.", "The strongest bonds, judged by their lengths, form chains, and the shortest contact between those is N–H at 1.88 Å. Between atoms other than H it is N–N at 2.88 Å.", "Started from a learned potential's guess instead, DFT ends with 57 of the 77 atoms over 0.15 Å from the places that are given, by up to 0.49 Å for H, in a cell that is strained by up to 4%, and with other spins. That is 504 meV higher for all 77 atoms together, though on another k-mesh.", "The formation energy is relative to antiferromagnetic δ-Mn (lower in r²SCAN+rVV10 than its usual form), graphite, N₂ molecules and H₂ molecules.", "The magnetic order is undecided, since the lowest states are too close to rank with confidence.", "The band gap is indirect, from the zone-boundary point k = (0, 0, 0.5) to a point near k = (0, 0.36, 0). Both edges of the gap belong to the majority spin. The least direct gap within one spin lies at a point near k = (0.08, 0.28, 0). Here k is in the reciprocal axes of the conventional cell."]}, "run_times": {"relaxation_and_ground_state": ["The learned potential PET-OMat, first guess at the structure, which DFT may not use (77 atoms): 62 s on 4 vCPUs (AMD EPYC).", "r²SCAN+rVV10 single point, 35 runs (spin-polarised): from 22 s (77 atoms, 18 k-points, light settings) to 80 s (154 atoms, 8 k-points, light settings) on 16 vCPUs (AMD EPYC), summing to 26 min.", "r²SCAN+rVV10 relaxation, 15 runs (spin-polarised): from 42 s (77 atoms, 24 k-points, 2 steps) to 9.5 min (154 atoms, 30 k-points, 8 steps) on 16 vCPUs (AMD EPYC), summing to 38 min.", "r²SCAN+rVV10 single point with band energies, 2 runs (77 atoms, 48 k-points, spin-polarised): 91 s (bands at 31 k-points) and 2.8 min (bands at 67 k-points) on 16 vCPUs (AMD EPYC).", "Together these used 18 vCPU-hours."]}}